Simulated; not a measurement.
{"formula": "La2CuGaSe5", "space_group": "Cmc2_1", "property": "point defect", "of": {"defect": "Si on Ga's site"}, "method": {"name": "DD-RSH-CAM supercell at one k-point, with the atoms held where r²SCAN+rVV10 left them after a search in PBEsol, and corrected for its size", "program": "VASP 6.6.1, with our DFT code for the band gap and the permittivities, and pydefect 0.10.1 for the correction", "known_error": "Seventeen donors' levels were 0.19 eV from measured ones on average, but the six deeper than 0.1 eV were 0.4 off and the worst 1.7."}, "notes": ["Charges from +1 to −1 were calculated, in a supercell of 54 atoms whose images lie 10.9 Å apart. There, at one mean-value k-point, away from Γ, VASP relaxed eleven defect structures with PBEsol, and then, with r²SCAN+rVV10, the best at each charge that the defect held. A relaxation stops, often at its first step in the second functional, once it is predicted to gain under 4 meV more in the first or 8 meV in the second, and that gain is counted. One that runs out of steps may have up to 50 meV left. The size correction (after Kumagai and Oba) uses a static permittivity of 16.7 to 18.6 by axis.", "Only the nearest neighbours are listed, so longer bonds may be left out.", "A shallow level's depth isn't the hybrid's own, since the model takes its mass and permittivity from the study in r²SCAN.", "The remaining notes are on the crystal's structure and ground state.", "r²SCAN+rVV10 puts Cu's and Ag's filled d levels too high, so such a compound's gap is typically 0.6 to 1.1 eV too narrow, and can close."], "caution": "Some of these results are doubtful; see the notes after them.", "structure": {"cell": {"a": 4.085, "b": 17.989, "c": 11.919}, "sites": [["La", "4a", 0, 0.1174, 0], ["La", "4a", 0, 0.1323, 0.3838], ["Cu", "4a", 0, 0.2457, 0.6018], ["Ga", "4a", 0, 0.4259, 0.2312], ["Se", "4a", 0, 0.0434, 0.6251], ["Se", "4a", 0, 0.2933, 0.0264], ["Se", "4a", 0, 0.3136, 0.3373], ["Se", "4a", 0, 0.3614, 0.6894], ["Se", "4a", 0, 0.4992, 0.903]], "relaxed_in": "r²SCAN+rVV10", "starting_structure": "a calculated one from the Alexandria database"}, "values": {"host_band_gap_eV": 1.61, "stable_charges": [1, 0], "transition_levels": [{"charges": "+1/0", "above_valence_band_eV": 1.59, "below_conduction_band_eV": 0.01, "kind": "shallow donor"}]}, "ground_state": {"method": "r²SCAN+rVV10", "program": "our DFT code", "energy_above_hull_meV_per_atom": 43, "magnetic_order": "none"}, "notes_on_the_results": {"notes": ["VASP then ran DD-RSH-CAM on three of the defect's structures and on the perfect cell, with the atoms held. Those are the states that were stable in r²SCAN or might become so, and the hybrid hasn't tested any other charge. The valence-band top is the perfect cell's highest level, moved by r²SCAN's step from its k-point to the true top, and the gap of 1.6 eV is DD-RSH-CAM's by our DFT code. DD-RSH-CAM's share of exact exchange falls from 100% at short range to 11% at long range, which is the inverse of the crystal's electronic permittivity, and is half way between at 0.4 Å. In our tests DD-RSH-CAM gives Cu₂O its measured gap, but makes those of CuCl, CuBr and CuI 0.5 to 0.8 eV too wide.", "As the Fermi level rises through the gap, the defect's charge goes from +1 to 0. (+1/0) is shallow: no deeper state of its electron was found, and a hydrogen-like model with a calculated band mass of 0.31 free-electron masses binds it by roughly 0.014 eV. No negative state was found to be stable in the gap (though the crossing (+1/−1) lies only 0.30 eV inside the conduction band).", "Counting from the valence-band top, the study from r²SCAN+rVV10's energies, in HSE06's gap of 1.4 eV, has (+1/0) shallow, about 0.014 eV from the conduction-band bottom by a hydrogen-like model.", "At a charge of +1, it has 4 Se at 2.25 to 2.36 Å, where Ga had 4 Se at 2.38 to 2.46 Å.", "Much of the conduction-band bottom lies on La, whose 4f levels r²SCAN+rVV10 misplaces, so the defect's levels are less sure than usual."]}, "run_times": {"this_property": ["Our DFT code, r²SCAN DFPT permittivity and Born charges with their ground state (18 atoms, 81 k-points, 192-point k-mesh for the density and further k-points of its own for the field's response): 5.0 min on 16 vCPUs (Intel Xeon).", "Our DFT code, RPA@r²SCAN dielectric matrix at one q-point with its ground state (18 atoms, 3 k-points, 1,827 empty bands, 150 eV screening cutoff): 3.2 min on 16 vCPUs (Intel Xeon).", "Our DFT code, DD-RSH-CAM single point (18 atoms, 60 k-points): 9.3 min on 32 vCPUs (Intel Xeon).", "Our DFT code, r²SCAN single point, 2 runs (18 atoms): 20 s (24 k-points) and 55 s (120 k-points) on 4 vCPUs (AMD EPYC).", "Our DFT code, r²SCAN single point with band energies (18 atoms, 81 k-points, bands at 86 k-points): 35 s on 16 vCPUs (AMD EPYC).", "Our DFT code, r²SCAN single point with band energies, 2 runs (18 atoms, 81 k-points, bands at 4 k-points): 42 to 49 s each on 4 vCPUs (AMD EPYC).", "Our DFT code, HSE06 single point (18 atoms, 60 k-points): 5.3 min on 32 vCPUs (AMD EPYC).", "Our DFT code, r²SCAN DFPT Γ-point phonons, permittivity and Born charges with their ground state (18 atoms, 81 k-points, 192-point k-mesh for the density and further k-points of its own for the field's response): 5.6 min on 16 vCPUs (AMD EPYC).", "pydefect, finite-size charge corrections, 16 runs: 2 to 3 s each on 4 vCPUs (AMD EPYC), summing to 36 s.", "Its runs, timed or not, include those on the perfect crystal, and the semilocal search for the defect's structures."]}}